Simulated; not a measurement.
{"formula": "Mg5Ir2Cu", "space_group": "Pbam", "property": "plasma frequency and Fermi velocity", "method": {"name": "r²SCAN", "program": "The DFT code and BoltzTraP2 26.3.1", "known_error": "In our tests on 28 metals, its plasma frequencies missed the measured ones by 13% in the median and were mostly too high, most of all in the magnets Fe and FeSn, at 1.7 and 2.6 times the measured."}, "notes": ["BoltzTraP2 interpolated the bands from 980 irreducible k-points. The sums over the Fermi surface are at 300 K, without spin–orbit coupling. The plasma frequency is Drude's, unscreened. All electrons are taken to have one mean free path λ, which isn't calculated. Correlations that make electrons heavier are left out."], "values": {"plasma_frequency_eV": 3.73, "rms_fermi_velocity_1e5_m_per_s": 5.03, "resistivity_times_mean_free_path_1e-16_ohm_m2": 19.8, "lowest_plasma_frequency_eV": 3.39, "highest_plasma_frequency_eV": 4.32, "resistivity_times_mean_free_path_along_best_axis_1e-16_ohm_m2": 16.5, "resistivity_times_mean_free_path_along_worst_axis_1e-16_ohm_m2": 22.3}, "structure": {"cell": {"a": 5.528, "b": 10.801, "c": 4.281}, "sites": [["Mg", "2a", 0, 0, 0], ["Mg", "4g", 0.0973, 0.2637, 0], ["Mg", "4h", 0.1778, 0.6095, 0.5], ["Ir", "4h", 0.1742, 0.867, 0.5], ["Cu", "2c", 0, 0.5, 0]], "relaxed_in": "r²SCAN", "starting_structure": "a calculated one from the Alexandria database"}, "ground_state": {"method": "r²SCAN", "program": "dft", "energy_above_hull_meV_per_atom": 100, "magnetic_order": "none"}, "notes_on_the_results": {"notes": ["The plasma frequency is 4.32 eV along c, 3.39 along a and 3.39 along b, with a root mean square of 3.73. On their own k-mesh, these sums have 0.34 states per eV and atom at the Fermi level.", "The resistivity times λ is 16.5 × 10⁻¹⁶ Ω m² along c, 21.7 along b and 22.3 along a, with a harmonic mean of 19.8."]}, "run_times": {"this_property": ["r²SCAN single point with band energies, 7 runs (16 atoms, 180 k-points): from 9 s (bands at 154 k-points) to 36 s (bands at 320 k-points) on 16 vCPUs, summing to 3.0 min.", "BoltzTraP2, band interpolation and Boltzmann transport, 4 runs (16 atoms): from 3 s (6 bands, 64 irreducible k-points) to 7 s (7 bands, 980 irreducible k-points) on 4 vCPUs (Intel Xeon), summing to 19 s.", "Together these used 49 vCPU-minutes."]}}